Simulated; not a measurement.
{"formula": "BaIr2GaSi", "space_group": "P4/nmm", "property": "electric field gradients and quadrupole couplings", "method": {"name": "r²SCAN", "program": "dft", "known_error": "These runs use's own PAW data, which differ from the ground state's."}, "notes": ["The gradients are for atoms at rest. Vzz is the tensor's principal value of largest size. A coupling is the size of eQVzz/h, for the isotope's tabulated quadrupole moment Q (Stone, IAEA, INDC(NDS)-0833, 2021). A site's number counts its element's sites in the structure's order.", "Spin–orbit coupling is left out, which can move the gradients at and beside Ir. In our tests it moved some heavy elements' by next to nothing, and Bi's in Bi₂Se₃ by over half."], "caution": "Some of these results are doubtful; see the notes after them.", "values": {"sites": {"Ba": {"Vzz_1e21_V_per_m2": -0.22, "asymmetry": 0.0, "isotope": "137Ba", "quadrupole_coupling_size_MHz": 1.23, "highest_NQR_line_MHz": 0.617}, "Ir1": {"Vzz_1e21_V_per_m2": 12.0, "asymmetry": 0.0, "Vzz_axis": "along c", "isotope": "191Ir", "quadrupole_coupling_size_MHz": 237, "highest_NQR_line_MHz": 119}, "Ir2": {"Vzz_1e21_V_per_m2": -26.3, "asymmetry": 0.0, "Vzz_axis": "along c (towards a neighbouring Si)", "isotope": "191Ir", "quadrupole_coupling_size_MHz": 518, "highest_NQR_line_MHz": 259}, "Ga": {"Vzz_1e21_V_per_m2": -0.13, "asymmetry": 0.0, "isotope": "69Ga", "quadrupole_coupling_size_MHz": 0.557, "highest_NQR_line_MHz": 0.278}, "Si": {"Vzz_1e21_V_per_m2": -1.2, "asymmetry": 0.0}}}, "structure": {"origin_choice": 2, "cell": {"a": 4.255, "c": 10.585}, "sites": [["Ba", "2c", 0.25, 0.25, 0.2518], ["Ir", "2a", 0.75, 0.25, 0], ["Ir", "2c", 0.25, 0.25, 0.6383], ["Ga", "2b", 0.75, 0.25, 0.5], ["Si", "2c", 0.25, 0.25, 0.8859]], "relaxed_in": "r²SCAN", "starting_structure": "a guess, made by putting other elements into a known structure and scaling its cell"}, "ground_state": {"method": "r²SCAN", "program": "dft", "energy_above_hull_meV_per_atom": 115, "magnetic_order": "none"}, "notes_on_the_results": {"notes": ["By Löwdin's projections in the DFT code, Ir1's d orbitals hold 8.09 electrons, and dxy + dx²−y² − (dxz + dyz)/2 − dz² is −0.28, with z along the axis of Vzz; Ir2's d orbitals hold 8.21 electrons, and dxy + dx²−y² − (dxz + dyz)/2 − dz² is +0.09, with z along the axis of Vzz. These counts move charge from anions to cations, so they compare only between sites with like neighbours, and to about 0.03 electron. A positive imbalance makes Vzz more positive, but uneven p orbitals, which aren't counted, often outweigh it.", "The gradient at Ir1 and Ir2 is less sure than the known error says.", "At Ba, Ga and Si, a coarser mesh of k-points may change the gradient by up to a quarter, or by 0.04 × 10²¹ V/m² where it is small."]}, "run_times": {"this_property": ["r²SCAN single point with electric field gradients (10 atoms, 2,000 k-points): 2.2 min on 4 vCPUs (Intel Xeon).", "r²SCAN single point with electric field gradients on a coarser k-mesh as a check (10 atoms, 968 k-points): 62 s on 4 vCPUs (Intel Xeon).", "r²SCAN single point (10 atoms, 432 k-points): 24 s on 4 vCPUs (AMD EPYC).", "Together these used 15 vCPU-minutes."]}}